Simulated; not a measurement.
{"formula": "Ta6FeAs2", "space_group": "P-62m", "property": "magnetic ground state among collinear orders", "method": {"name": "r²SCAN", "program": "dft", "known_error": "On metals of V to Ni other than oxides and halides in our tests, it told rightly whether a magnet has a net moment or is an antiferromagnet in 82 of 96, made strong magnets' net moments 14% too large on average, and gave moments to 13 of 22 that have no magnetic order. Its competing phases and elements may have used any of our builds. Put on one zero, their energies agreed within 0.13 meV per atom in nine of ten, but about one magnetic run in fifty ended in another state."}, "notes": ["The moments are spins alone, and a site's is that within a sphere whose radius is about 0.4 of its atom's shortest bond.", "The values with spin–orbit coupling rest on a further run, with no atom moved and the spins started along c. All the others leave it out.", "r²SCAN puts the magnetic metals Cr, Fe and Co too low in energy beside many of their compounds, so one that has been made can seem unstable, most of all where that element is among its competing phases.", "Plain r²SCAN's moments in the antiferromagnetic metals that we tested were about right where the measured ones are large, but 1 to 2 μB too high where those are about 2 μB or less. Plain r²SCAN also gives moments, small or large, to many metals that have no magnetic order."], "caution": "Some of these results are doubtful; see the notes after them.", "values": {"magnetic_order": "antiferromagnetic", "kind_of_order_is_decided_in_this_method": false, "net_moment_μB_per_formula_unit": 0.0, "site_moments_μB": {"Fe": [0.54, -0.54]}, "with_spin_orbit": {"sizes_of_spin_moments_μB": {"Fe": 0.44}}, "without_it_on_the_same_k_points": {"sizes_of_spin_moments_μB": {"Fe": 0.45}}, "list_of_orders": [{"order": "the ground state's order (spins opposed in all of the Fe–Fe pairs at 3.41 Å)", "energy_meV_per_magnetic_atom": -5.8}, {"order": "no moments", "energy_meV_per_magnetic_atom": 0}]}, "structure": {"cell": {"a": 7.052, "c": 3.414}, "sites": [["Ta", "3f", 0.4086, 0, 0], ["Ta", "3g", 0.7516, 0, 0.5], ["Fe", "1a", 0, 0, 0], ["As", "2d", "1/3", "2/3", 0.5]], "relaxed_in": "r²SCAN", "starting_structure": "a calculated one from the Alexandria database"}, "ground_state": {"method": "r²SCAN", "program": "dft", "energy_above_hull_meV_per_atom": 76}, "notes_on_the_results": {"notes": ["By their coarse meshes of k-points, the list's energies can be several meV off.", "The magnetic order is undecided, since the lowest states are too close to rank with confidence. The values are for one of them. Spins are opposed in all of the Fe–Fe pairs at 3.41 Å. The spins form alternating (001) layers, 3.4 Å apart. DFT often gives a metal weak moments that the real one lacks, so this one's may not be real.", "This is the lowest state found from 12 collinear starts. The list's distances and energies, per Fe, are from rougher runs with fewer k-points, on the structure relaxed from parallel spins. With the two compared states relaxed and with the full k-points, this state lies 1.0 meV per Fe below the state without moments."]}}